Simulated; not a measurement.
{"formula": "C12H9Cl2N3O4", "space_group": "P-1", "property": "electric field gradients and quadrupole couplings", "method": {"name": "r²SCAN+rVV10", "program": "dft", "known_error": "In our tests on 74 crystals, 83 quadrupole couplings of various elements lay typically 10% from the measured ones, and within 25% four times in five, though small ones can be far off."}, "notes": ["The gradients are for atoms at rest. Vzz is the tensor's principal value of largest size. A coupling is the size of eQVzz/h, for the isotope's tabulated quadrupole moment Q (Stone, IAEA, INDC(NDS)-0833, 2021). A site's number counts its element's sites in the structure's order.", "Our tests had no ²H, and no ¹⁴N in a molecule. Where water or a CH₃, NH₃ or NH₄ group turns, a measured coupling is an average, and can be far smaller.", "The remaining notes are on the crystal's structure and ground state.", "In a crystal of molecules, the gap in r²SCAN+rVV10 was typically 35 to 45% narrower than by G₀W₀ in our tests."], "caution": "Some of these results are doubtful; see the notes after them.", "values": {"sites": {"C1": {"Vzz_1e21_V_per_m2": 2.27, "asymmetry": 0.38}, "C2": {"Vzz_1e21_V_per_m2": 3.5, "asymmetry": 0.28}, "C3": {"Vzz_1e21_V_per_m2": 2.35, "asymmetry": 0.8}, "C4": {"Vzz_1e21_V_per_m2": -3.12, "asymmetry": 0.75}, "C5": {"Vzz_1e21_V_per_m2": 2.87, "asymmetry": 0.29}, "C6": {"Vzz_1e21_V_per_m2": 2.16, "asymmetry": 0.41}, "C7": {"Vzz_1e21_V_per_m2": 3.15, "asymmetry": 0.35}, "C8": {"Vzz_1e21_V_per_m2": -3.09, "asymmetry": 0.67}, "C9": {"Vzz_1e21_V_per_m2": 4.71, "asymmetry": 0.49}, "C10": {"Vzz_1e21_V_per_m2": -3.63, "asymmetry": 0.94}, "C11": {"Vzz_1e21_V_per_m2": 3.38, "asymmetry": 0.57}, "C12": {"Vzz_1e21_V_per_m2": 1.87, "asymmetry": 0.02}, "H1": {"Vzz_1e21_V_per_m2": 3.07, "asymmetry": 0.18, "isotope": "2H", "quadrupole_coupling_size_MHz": 0.212, "highest_NQR_line_MHz": 0.169}, "H2": {"Vzz_1e21_V_per_m2": 1.76, "asymmetry": 0.28, "isotope": "2H", "quadrupole_coupling_size_MHz": 0.122, "highest_NQR_line_MHz": 0.1}, "H3": {"Vzz_1e21_V_per_m2": 3.05, "asymmetry": 0.18, "isotope": "2H", "quadrupole_coupling_size_MHz": 0.211, "highest_NQR_line_MHz": 0.167}, "H4": {"Vzz_1e21_V_per_m2": 2.87, "asymmetry": 0.05, "isotope": "2H", "quadrupole_coupling_size_MHz": 0.199, "highest_NQR_line_MHz": 0.151}, "H5": {"Vzz_1e21_V_per_m2": 2.7, "asymmetry": 0.01, "isotope": "2H", "quadrupole_coupling_size_MHz": 0.187, "highest_NQR_line_MHz": 0.141}, "H6": {"Vzz_1e21_V_per_m2": 2.82, "asymmetry": 0.05, "isotope": "2H", "quadrupole_coupling_size_MHz": 0.195, "highest_NQR_line_MHz": 0.149}, "H7": {"Vzz_1e21_V_per_m2": 1.03, "asymmetry": 0.41, "isotope": "2H", "quadrupole_coupling_size_MHz": 0.071, "highest_NQR_line_MHz": 0.061}, "H8": {"Vzz_1e21_V_per_m2": 2.98, "asymmetry": 0.07, "isotope": "2H", "quadrupole_coupling_size_MHz": 0.206, "highest_NQR_line_MHz": 0.158}, "H9": {"Vzz_1e21_V_per_m2": 2.79, "asymmetry": 0.07, "isotope": "2H", "quadrupole_coupling_size_MHz": 0.193, "highest_NQR_line_MHz": 0.148}, "O1": {"Vzz_1e21_V_per_m2": -12.8, "asymmetry": 0.5, "isotope": "17O", "quadrupole_coupling_size_MHz": 7.91, "highest_NQR_line_MHz": 2.27}, "O2": {"Vzz_1e21_V_per_m2": 10.3, "asymmetry": 0.89, "isotope": "17O", "quadrupole_coupling_size_MHz": 6.36, "highest_NQR_line_MHz": 1.71}, "O3": {"Vzz_1e21_V_per_m2": 11.4, "asymmetry": 0.27, "isotope": "17O", "quadrupole_coupling_size_MHz": 7.07, "highest_NQR_line_MHz": 2.09}, "O4": {"Vzz_1e21_V_per_m2": -14.0, "asymmetry": 0.2, "isotope": "17O", "quadrupole_coupling_size_MHz": 8.65, "highest_NQR_line_MHz": 2.57}, "N1": {"Vzz_1e21_V_per_m2": -8.8, "asymmetry": 0.04, "isotope": "14N", "quadrupole_coupling_size_MHz": 4.35, "highest_NQR_line_MHz": 3.31}, "N2": {"Vzz_1e21_V_per_m2": -6.51, "asymmetry": 0.47, "isotope": "14N", "quadrupole_coupling_size_MHz": 3.22, "highest_NQR_line_MHz": 2.79}, "N3": {"Vzz_1e21_V_per_m2": 3.77, "asymmetry": 0.66, "isotope": "14N", "quadrupole_coupling_size_MHz": 1.86, "highest_NQR_line_MHz": 1.7}, "Cl1": {"Vzz_1e21_V_per_m2": 35.9, "asymmetry": 0.13, "Vzz_axis": "towards a neighbouring C", "isotope": "35Cl", "quadrupole_coupling_size_MHz": 70.8, "highest_NQR_line_MHz": 35.5}, "Cl2": {"Vzz_1e21_V_per_m2": 35.7, "asymmetry": 0.15, "Vzz_axis": "towards a neighbouring C", "isotope": "35Cl", "quadrupole_coupling_size_MHz": 70.5, "highest_NQR_line_MHz": 35.4}}}, "structure": {"cell": {"a": 6.854, "b": 9.43, "c": 10.658, "alpha": 97.63, "beta": 99.06, "gamma": 110.28}, "sites": [["C", "2i", 0.0072, 0.128, 0.2227], ["C", "2i", 0.0092, 0.2872, 0.273], ["C", "2i", 0.04, 0.3042, 0.5975], ["C", "2i", 0.0552, 0.1728, 0.8994], ["C", "2i", 0.1371, 0.922, 0.1826], ["C", "2i", 0.1733, 0.0714, 0.2455], ["C", "2i", 0.1871, 0.9708, 0.8579], ["C", "2i", 0.2206, 0.1187, 0.9188], ["C", "2i", 0.2508, 0.1627, 0.6047], ["C", "2i", 0.3864, 0.4163, 0.7283], ["C", "2i", 0.3924, 0.1501, 0.3342], ["C", "2i", 0.4198, 0.2837, 0.6917], ["H", "2i", 0.1668, 0.5831, 0.4188], ["H", "2i", 0.1743, 0.5297, 0.7092], ["H", "2i", 0.2588, 0.7716, 0.5131], ["H", "2i", 0.2658, 0.8808, 0.1999], ["H", "2i", 0.2664, 0.0541, 0.5716], ["H", "2i", 0.3149, 0.9285, 0.8725], ["H", "2i", 0.3352, 0.3411, 0.3688], ["H", "2i", 0.4303, 0.7267, 0.2731], ["H", "2i", 0.5031, 0.5179, 0.7948], ["O", "2i", 0.157, 0.6894, 0.7619], ["O", "2i", 0.1775, 0.3911, 0.346], ["O", "2i", 0.4589, 0.296, 0.3864], ["O", "2i", 0.4952, 0.9245, 0.6434], ["N", "2i", 0.0659, 0.1716, 0.5584], ["N", "2i", 0.1438, 0.6831, 0.4454], ["N", "2i", 0.1985, 0.4257, 0.681], ["Cl", "2i", 0.0873, 0.3557, 0.9741], ["Cl", "2i", 0.4661, 0.2308, 0.017]], "relaxed_in": "r²SCAN+rVV10", "starting_structure": "a measured one from the Crystallography Open Database"}, "ground_state": {"method": "r²SCAN+rVV10", "program": "dft", "energy_above_hull_meV_per_atom": 245, "magnetic_order": "none"}, "notes_on_the_results": {"notes": ["By Löwdin's projections, Cl1's p orbital along the axis of Vzz holds 1.26 electrons, and the two across it 1.93 each on average; Cl2's p orbital along the axis of Vzz holds 1.25 electrons, and the two across it 1.93 each on average. These counts move charge from anions to cations, so they compare only between sites with like neighbours, and to about 0.03 electron. In our tests such counts followed large changes of a gradient, but not always those of about 10%.", "Where the asymmetry is near 1, Vzz's sign and axis say little."]}, "run_times": {"this_property": ["r²SCAN+rVV10 single point with electric field gradients (60 atoms, 72 k-points): 17 s on 16 vCPUs (AMD EPYC).", "r²SCAN+rVV10 single point (60 atoms, 72 k-points): 63 s on 16 vCPUs (Intel Xeon).", "Together these used 21 vCPU-minutes."]}}